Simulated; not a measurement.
{"formula": "Ag8ZnGa2", "space_group": "C2/m", "property": "optical response and colour of a metal", "method": {"name": "r²SCAN", "program": "dft", "known_error": "In our tests on 21 metals, its reflectance near 633 nm missed the measured one by 4 percentage points in the median, but by 19 to 28 in copper, TiN and AuAl₂, and in an earlier test by 38 in VN."}, "notes": ["The spectrum is that of independent particles, without local fields or spin–orbit coupling. The free electrons' damping isn't calculated, but taken as 0.1 eV. The transitions between bands are smeared by 0.1 eV, and their lifetimes, which would smooth peaks and dips, are left out.", "A reflectance is a flat surface's at normal incidence, and the colour is that of its mirror reflection in daylight. They and ε are means over polarisations. The film is free-standing and has that mean ε, and the sunlight is AM1.5G. The sphere is far smaller than the wavelength, and a value for a range is a mean over photon energy.", "r²SCAN puts the filled d bands of Ag too high, so any transitions from them begin too low, in a true metal by some tenths of an eV.", "The lowest plasmon is taken as the first energy at which ε₁ rises through zero with an ε₂ under 2, or under 5 if that zero is sharp."], "structure": {"cell": {"a": 14.472, "b": 4.149, "c": 6.375, "beta": 105.98}, "sites": [["Ag", "4i", 0.093, 0, 0.4523], ["Ag", "4i", 0.1796, 0, 0.9211], ["Ag", "4i", 0.3605, 0, 0.8051], ["Ag", "4i", 0.4537, 0, 0.2658], ["Zn", "2a", 0, 0, 0], ["Ga", "4i", 0.2771, 0, 0.3571]], "relaxed_in": "r²SCAN", "starting_structure": "a calculated one from the Alexandria database"}, "values": {"unscreened_plasma_energy_of_free_electrons_eV": 7.04, "least_unscreened_plasma_energy_over_polarisations_eV": 6.66, "polarisation_of_plasmon_and_onset": "none, as they are those of the mean ε", "lowest_plasmon_eV": null, "interband_onset_eV": null, "reflectance_percent": {"450 nm": 70, "550 nm": 76, "633 nm": 78, "650 nm": 79}, "permittivity_at_633_nm": {"ε1": -18, "ε2": 12}, "interband_ε2": {"0.5 eV": 99, "0.75 eV": 55, "1 eV": 34, "1.25 eV": 23, "1.5 eV": 17, "2 eV": 12, "3 eV": 6.4, "5 eV": 3.5}, "plasmonic_quality_−ε1/ε2_at_633_nm": 1.5, "colour_CIELAB": {"L*": 90, "a*": -1, "b*": 4, "C*": 4}, "sunlight_absorbed_by_an_opaque_piece_percent": 19, "daylight_through_a_10_nm_film_percent": 29, "width_of_hyperbolic_range_eV": 0.0, "absorption_of_a_small_sphere_in_water_um2_per_um3": {"400 to 700 nm": 18, "700 to 1350 nm": 2.1}, "mean_interband_ε2_from_800_to_2500_nm": 40}, "ground_state": {"method": "r²SCAN", "program": "dft", "energy_above_hull_meV_per_atom": 28, "magnetic_order": "none"}, "notes_on_the_results": {"notes": ["The free electrons' plasma energy is 7.04 eV (7.4 at 44° from a, 7.1 along b and 6.7 at 28° from c). The mean ε₁ first rises through zero at 8.72 eV, but with an ε₂ of 2.0 that is too damped to count as a plasmon. With such a loss a zero counts only if its width is under a fifth of its energy, and this one's width is more than that energy. The mean ε has no plasmon up to 22 eV.", "The mean ε₂ of the transitions between bands is already over 1 at 0.3 eV, the lowest energy that is looked at, so no onset is given.", "At 633 nm, depending on the polarisation, the reflectance runs from 77 to 80%, a contrast of 2 points by the unrounded values.", "The absorption of a small sphere of it in water has no strong, clear peak between 0.5 and 5 eV, but rises to 119 μm² per μm³ by 5 eV. The sphere's plasmon needs ε₁ near −3.5 and a small ε₂."]}, "run_times": {"this_property": ["r²SCAN single point with independent-particle optics (11 atoms, 360 k-points, 180-point k-mesh for the optics, 152 bands, k·p interpolation between the k-points): 56 s on 16 vCPUs (AMD EPYC)."]}}